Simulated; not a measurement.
{"formula": "Ca2MgCrN4", "space_group": "Pmn2_1", "property": "spin–orbit splittings at the band edges", "method": {"name": "r²SCAN with spin–orbit coupling", "program": "dft", "known_error": "In our tests on 11 semiconductors with no atom heavier than tellurium, r²SCAN's split-off energies were typically 5% under the measured ones (in Carrier and Wei, arXiv:cond-mat/0403409), while its gaps are usually too narrow, and its spin splittings have had only one test against measurement (Sakano et al., arXiv:1205.3005)."}, "notes": ["The bands, and so the gap, were made self-consistent with spin–orbit coupling, with no atom moved.", "Coordinates of k are in the reciprocal axes of the conventional cell.", "The remaining notes are on the crystal's structure and ground state.", "The gap in r²SCAN is typically 20 to 30% too narrow, by our tests."], "values": {"r²SCAN_gap_without_the_coupling_eV": 1.8, "r²SCAN_gap_with_the_coupling_eV": 1.8, "valence_top_at": "zone-boundary point k = (0, 0.5, 0)", "conduction_bottom_at": "near k = (0, 0.5, 0.25)", "valence_spin_splitting_meV": 0, "valence_spin_splitting_coefficient_α_eV_Å": "under 0.05", "conduction_spin_splitting_meV": 0}, "structure": {"cell": {"a": 6.875, "b": 6.209, "c": 5.384}, "sites": [["Ca", "4b", 0.2487, 0.1888, 0], ["Mg", "2a", 0, 0.3427, 0.4864], ["Cr", "2a", 0, 0.6689, 0.9769], ["N", "2a", 0, 0.4212, 0.1163], ["N", "2a", 0, 0.6287, 0.6652], ["N", "4b", 0.2193, 0.8111, 0.0455]], "relaxed_in": "r²SCAN", "starting_structure": "a calculated one from the Alexandria database"}, "ground_state": {"method": "r²SCAN", "program": "dft", "energy_above_hull_meV_per_atom": 106, "magnetic_order": "none"}, "notes_on_the_results": {"notes": ["Without the coupling, neither edge is a threefold level that lies clear of the other bands, so no split-off energy is given.", "Spins at the valence edge: the band's two branches lie within 1 meV of each other. Near the zone-boundary point k = (0, 0.5, 0) they have no splitting that is linear in k, or one with a coefficient under 0.05 eV Å. The fit gives about 0.008, which is too small to be resolved here.", "Spins at the conduction edge: the band's two branches lie within 1 meV of each other. The edge is a valley away from the k-points at which time reversal makes them meet, so it has no linear coefficient."]}, "run_times": {"this_property": ["r²SCAN+SOC single point with band energies (16 atoms, 48 k-points, with a search for the band edges over many further k-points): 40 s on 16 vCPUs (AMD EPYC)."]}}